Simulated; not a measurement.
{"material": "amorphous InGaZnO₄", "defect": "As in place of In", "method": "These results are calculated by density functional theory, in the hybrid HSE06 unless a key names another functional. The film is modelled by 6 periodic cells, with no surface, which were chosen from 8 for a low energy and a wide gap. First the learned potential PET-MAD-S 1.6 quenched them from the melt at about 60 K/ps, with springs to keep hot anions from pairing. r²SCAN then aged each by keeping whichever of over 100 local disturbances lowered it, and r²SCAN+rVV10 relaxed it to zero stress. Plain r²SCAN then relaxed its atoms once more. Each site is a random In atom of a cell. The film only relaxes about the defect, and isn't melted or annealed with it, so an impurity that was there during growth may be bonded otherwise. Our plane-wave PAW DFT code relaxed each charge at fixed volume and spin, first in r²SCAN (500 eV) from distorted starts and from the neighbouring charges' structures, and then in HSE06 (450 eV) from the best of those, at the k-point (¼, ¼, ¼), with Γ too for the band edges. Spin–orbit coupling and zero-point motion are left out. Charged cells have Kumagai and Oba's correction, and vertical levels that of Gake et al., both in our own code, with the film's dielectric constants from perturbation theory in r²SCAN, at Γ in one to three of its cells.", "known_error": "In our tests, mostly on vacancies, H and main-group guests in oxides and nitrides, a site's thermodynamic level in HSE06 moved by 0.05 eV in VASP at the same structures (root mean square), by 0.2 in a cell four times as large, and by 0.2 with 60% more starts, which moved a mean of six sites by 0.1. Most hardly moved, and a few by 1 eV or more. Those starts moved HSE06's vertical levels by 0.4 eV, and formation energies in both HSE06 and r²SCAN by 0.2, apart from two sites in Si₃N₄. Where we compared them, HSE06's gaps of such cells lay from about 1.5 eV under measured ones (SiO₂ and AlN) to about 1 over (Nb₂O₅), so whether a level near an edge is in a real film's gap isn't settled.", "check_against_measurements": "In HSE06, eleven vertical levels in amorphous oxides were 0.9 eV from measured absorption, photoemission and detrapping energies (root mean square), which misses our bar of 0.6, though an absorption also has the attraction that these leave out. The error in a change was 1.2 eV, against 2.1 for predicting none. HSE06's thermodynamic levels in two silicate glasses failed against redox potentials in melts: under 80% of pairs were in order, and changes were worse than predicting none. A melt compensates each charge and these cells don't, and the errors follow the defect's charge, by about 1 eV for each unit.", "definitions": "A level is the Fermi level at which two relaxed charges are equal in energy, whatever barrier lies between them. A vertical level keeps the atoms of its first charge, and has no attraction between electron and hole. Each method's edges are its own highest filled and lowest empty levels of the same cell with nothing added. They can be tail states, and they and the film's own traps can lie on the miscoordinated atoms that a fast quench leaves. U is the level at which a charge gains an electron less that at which it loses one. It is given only at sites where every carrier is on or beside the defect, and the spin on the As changes in both steps with no bond between anions made or broken, so its mean needn't be the difference of the mean levels. A carrier counts as spread if under about half of it lies in a sphere of 15 atoms' volume. So small a cell can't hold a shallow, hydrogen-like state. A state with no unpaired electron is spin-restricted. Each method has its own state of each charge, which is the lowest that it found, except that one with a spread carrier has to be 0.7 eV lower to count, and one with a carrier trapped elsewhere 0.5 eV. Charges that weren't tried can be lower, as the film itself can trap further carriers. A bond is any contact within 0.45 Å of the covalent radii's sum that no third atom bridges at over 80°. Formation energies have the Fermi level at the method's own valence edge, and exchange atoms with black As and tetragonal In. They leave out what the glass itself gained, where undoing the defect shows a gain. If the As held all the change, its formal valence would be the charge plus 3. An atom's spin or share is that in its Voronoi cell.", "charges_tried": ["+2", "+1", "0", "−1"], "site": "6 of 6", "place_angstrom": [9.42, 7.43, 0.89], "bonds_of_the_In_that_was_there_in_r2scan": "O at 2.06, O at 2.13, O at 2.17, O at 2.26, O at 2.29, O at 2.30 Å", "the_host_cells_atoms_by_number_of_bonds_in_r2scan": {"Ga": {"4": 10, "5": 4, "6": 1}, "In": {"5": 8, "6": 7}, "O": {"3": 29, "4": 31}, "Zn": {"3": 1, "4": 10, "5": 4}}, "structure_before_relaxing_made_from_the_r2scan_host": {"lattice_angstrom": [[10.852, 0.009, 0.116], [0.005, 11.096, 0.023], [0.115, 0.02, 10.898]], "positions_angstrom": {"Ga1": [1.98, 8.16, 0.97], "Ga2": [5.51, 4.21, 3.62], "Ga3": [10.78, 1.68, 2.45], "Ga4": [3.16, 4.22, 8.77], "Ga5": [2.85, 0.72, 4.8], "Ga6": [7.01, 8.14, 6.9], "Ga7": [9.15, 3.21, 10.74], "Ga8": [-0.01, 5.17, 2.72], "Ga9": [3.76, 7.09, 9.47], "Ga10": [5.55, 5.18, 7.57], "Ga11": [4.86, 7.73, 2.02], "Ga12": [4.9, 6.99, 5.09], "Ga13": [1.64, 10.48, 9.37], "Ga14": [3.97, 1.52, 7.95], "Ga15": [0.06, 2.41, 5.04], "In16": [0.74, 5.44, 10.12], "In17": [9.33, 0.13, 10.84], "In18": [3.83, 9.48, 6.91], "In19": [6.89, 8.58, 10.39], "In20": [1.81, 6.89, 6.87], "In21": [9.7, 8.4, 8.48], "In22": [0.25, 2.29, 8.01], "In23": [10.63, 9.72, 3.07], "In24": [7.03, 9.74, 2.78], "In25": [8.84, 0.07, 5.67], "In26": [7.78, 1.88, 2.81], "In27": [2.65, 11.22, 1.82], "In28": [6.36, 1.34, 10.68], "In29": [6.59, 5.05, 0.94], "O30": [7.24, 0.03, 4.24], "O31": [2.4, 2.44, 8.46], "O32": [6.36, 2.83, 1.26], "O33": [9.89, 6.07, 4.13], "O34": [5.69, 9.21, 1.35], "O35": [6.45, 10.56, 9.72], "O36": [4.61, 5.48, 9.2], "O37": [4.25, 0.77, 0.54], "O38": [7.52, 0.29, 1.38], "O39": [4.84, 8.38, 10.06], "O40": [3.23, 7.75, 5.34], "O41": [2.32, 6.85, 10.66], "O42": [8.4, 1.73, 9.76], "O43": [2.53, 4.11, 10.57], "O44": [-0.14, 0.96, 6.41], "O45": [4.26, 1.05, 6.19], "O46": [8.71, 8.5, 2.8], "O47": [10.74, 3.49, 9.83], "O48": [7.59, 7.55, 8.59], "O49": [2.96, 8.03, 8.11], "O50": [9.97, 6.67, 9.68], "O51": [7.92, 4.44, 10.33], "O52": [2.38, 10.36, 5.8], "O53": [7.41, 1.24, 6.77], "O54": [4.79, 6.08, 1.21], "O55": [9.07, 9.21, 10.45], "O56": [1.63, 5.49, 5.31], "O57": [1.62, 2.02, 1.53], "O58": [10.26, 9.62, 5.09], "O59": [10.41, 0.04, 1.59], "O60": [4.02, 0.57, 3.37], "O61": [1.85, 5.41, 2.53], "O62": [0.33, 8.14, 1.71], "O63": [2.05, 2.44, 4.96], "O64": [2.31, 9.88, 11.06], "O65": [9.35, 2.55, 1.52], "O66": [4.03, 3.65, 2.54], "O67": [5.84, 9.59, 6.77], "O68": [3.09, 8.12, 2.42], "O69": [3.36, 10.88, 8.65], "O70": [6.24, 2.58, 4.07], "O71": [5.53, 6.85, 6.8], "O72": [7.85, 7.39, 5.49], "O73": [10.42, 3.55, 6.54], "O74": [10.58, 7.14, 6.85], "O75": [5.79, 7.75, 3.66], "O76": [4.19, 3.95, 7.16], "O77": [1.3, 11.23, 3.43], "O78": [8.48, 9.68, 7.24], "O79": [10.24, 5.44, 1.14], "O80": [9.61, 1.44, 4.08], "O81": [7.25, 4.56, 7.67], "O82": [7.41, 6.98, 0.69], "O83": [0.5, 0.83, 9.68], "O84": [4.46, 5.23, 4.71], "O85": [0.61, 9.52, 8.22], "O86": [7.01, 5.08, 3.0], "O87": [1.76, 5.32, 8.25], "O88": [5.48, 2.07, 8.86], "O89": [0.21, 3.41, 3.37], "Zn90": [6.93, 10.81, 7.91], "Zn91": [4.45, 10.25, 10.31], "Zn92": [3.23, 5.01, 1.14], "Zn93": [7.74, 6.73, 3.68], "Zn94": [10.51, 5.32, 5.87], "Zn95": [1.59, 2.38, 10.54], "Zn96": [7.19, 2.69, 8.01], "Zn97": [9.67, 7.8, 5.23], "Zn98": [2.2, 3.36, 3.05], "Zn99": [2.99, 4.13, 5.66], "Zn100": [5.96, 1.13, 5.34], "Zn101": [0.63, 10.22, 6.4], "Zn102": [4.82, 1.91, 2.2], "Zn103": [8.26, 5.74, 8.96], "Zn104": [2.43, 6.71, 3.83], "As105": [9.42, 7.43, 0.89]}}, "gap_in_hse06_ev": 2.77, "gap_in_r2scan_ev": 1.54, "levels": [{"charges": "+2/+1", "above_valence_edge_in_hse06_ev": 2.77, "below_conduction_edge_in_hse06_ev": 0.0, "above_valence_edge_in_r2scan_ev": 1.7}, {"charges": "+1/0", "above_valence_edge_in_hse06_ev": 1.2, "below_conduction_edge_in_hse06_ev": 1.57, "above_valence_edge_in_r2scan_ev": 0.37}, {"charges": "0/−1", "above_valence_edge_in_hse06_ev": null, "below_conduction_edge_in_hse06_ev": null, "notes_on_hse06": ["Here there is no value, as a carrier is spread over the cell at charge −1."]}, {"charges": "+2/0", "above_valence_edge_in_hse06_ev": 1.99, "below_conduction_edge_in_hse06_ev": 0.78, "above_valence_edge_in_r2scan_ev": 1.03}], "vertical_levels": [{"from_charge": "+1", "to_charge": "+2", "above_valence_edge_in_hse06_ev": 0.84, "below_conduction_edge_in_hse06_ev": 1.93}, {"from_charge": "+1", "to_charge": "0", "above_valence_edge_in_hse06_ev": 2.98, "below_conduction_edge_in_hse06_ev": -0.21, "notes_on_hse06": ["Here it lies within the conduction band."]}, {"from_charge": "0", "to_charge": "+1", "above_valence_edge_in_hse06_ev": -0.02, "below_conduction_edge_in_hse06_ev": 2.79, "notes_on_hse06": ["Here it lies within the valence band."]}], "u_by_charge_in_hse06_ev": {"+1": -1.57}, "states_in_hse06": [{"charge": "+2", "unpaired_electrons": 0, "lowest_of_the_charges_tried_at_fermi_levels": "below 1.99 eV", "formation_energy_in_r2scan_ev": -0.48, "correction_included_in_hse06_ev": 0.51, "bonds_of_the_added_As": "O at 1.79, O at 1.80, O at 1.84, O at 1.88, O at 1.89, O at 2.00 Å", "unpaired_electrons_tried_in_either_method": [0], "starts": {"HSE06": 1, "r²SCAN": 11}, "largest_force_ev_per_angstrom": 0.038, "relaxed_positions_of_atoms_that_moved_over_0.15_angstrom": {"Ga1": [1.95, 8.18, 0.81], "Ga2": [5.58, 4.18, 3.8], "Ga3": [10.68, 1.85, 2.41], "Ga5": [2.81, 0.56, 4.74], "Ga8": [-0.1, 5.26, 2.86], "Ga9": [3.84, 7.12, 9.33], "Ga10": [5.32, 5.13, 7.1], "In18": [3.88, 9.65, 7.03], "In29": [6.75, 5.04, 1.04], "O33": [9.88, 6.11, 4.35], "O36": [4.55, 5.49, 8.87], "O39": [4.92, 8.42, 9.9], "O40": [3.2, 7.6, 5.19], "O46": [8.82, 8.35, 2.49], "O50": [10.29, 7.05, 10.2], "O54": [4.95, 6.09, 1.08], "O55": [9.09, 9.13, 10.7], "O59": [10.36, 0.15, 1.69], "O61": [1.73, 5.44, 2.42], "O62": [0.2, 8.24, 1.41], "O63": [1.95, 2.29, 4.89], "O65": [9.26, 2.72, 1.53], "O66": [4.03, 3.81, 2.73], "O68": [3.04, 8.03, 2.27], "O71": [5.56, 7.0, 6.8], "O72": [7.84, 7.68, 5.39], "O74": [10.63, 7.1, 7.02], "O76": [4.04, 3.67, 7.15], "O77": [1.52, 10.89, 3.38], "O79": [9.89, 5.86, 1.46], "O81": [7.02, 4.51, 7.39], "O82": [7.75, 6.99, 0.59], "O84": [4.85, 5.17, 5.15], "Zn93": [7.87, 6.59, 3.83], "Zn94": [10.56, 5.27, 6.03], "Zn96": [6.97, 2.68, 7.74], "Zn97": [9.72, 7.83, 5.44], "Zn99": [2.77, 3.9, 5.74], "Zn100": [5.89, 0.94, 5.25], "Zn103": [7.69, 5.62, 8.78]}}, {"charge": "+1", "unpaired_electrons": 1, "carriers": "on or beside the defect", "formation_energy_in_r2scan_ev": 1.22, "correction_included_in_hse06_ev": 0.12, "bonds_of_the_added_As": "O at 1.79, O at 1.79, O at 1.83, O at 2.11 Å", "atoms_with_most_spin": [{"atom": "As105", "spin": 0.31}, {"atom": "O62", "spin": 0.18, "from_the_added_atom_angstrom": 2.1, "bonds": "Ga at 1.82, In at 2.10, As at 2.11 Å"}, {"atom": "O82", "spin": 0.14, "from_the_added_atom_angstrom": 1.8, "bonds": "As at 1.79, In at 2.20, In at 2.24 Å"}], "unpaired_electrons_tried_in_either_method": [1], "starts": {"HSE06": 1, "r²SCAN": 12}, "largest_force_ev_per_angstrom": 0.029, "relaxed_positions_of_atoms_that_moved_over_0.15_angstrom": {"Ga2": [5.6, 4.23, 3.77], "Ga10": [5.34, 5.08, 7.15], "O34": [5.84, 9.09, 1.34], "O36": [4.57, 5.45, 8.95], "O50": [10.3, 7.01, 10.06], "O54": [4.95, 6.09, 1.1], "O66": [4.05, 3.8, 2.71], "O76": [4.03, 3.68, 7.16], "O77": [1.43, 10.98, 3.39], "O79": [10.12, 5.63, 1.22], "O81": [7.03, 4.45, 7.43], "O82": [7.78, 6.93, 0.62], "O84": [4.8, 5.13, 5.14], "Zn96": [7.05, 2.63, 7.9], "Zn99": [2.83, 3.98, 5.7], "Zn103": [7.71, 5.62, 8.75], "As105": [9.52, 7.3, 0.79]}}, {"charge": "0", "unpaired_electrons": 0, "carriers": "on or beside the defect", "lowest_of_the_charges_tried_at_fermi_levels": "above 1.99 eV", "formation_energy_in_r2scan_ev": 1.58, "bonds_of_the_added_As": "O at 1.75, O at 1.84, O at 1.89 Å", "unpaired_electrons_tried_in_either_method": [0, 2], "starts": {"HSE06": 1, "r²SCAN": 28}, "largest_force_ev_per_angstrom": 0.032, "relaxed_positions_of_atoms_that_moved_over_0.15_angstrom": {"Ga3": [10.88, 1.5, 2.47], "Ga12": [4.74, 6.93, 5.05], "In23": [10.7, 9.61, 3.16], "In24": [7.3, 9.81, 2.76], "In27": [2.8, 10.98, 1.93], "O34": [6.14, 9.04, 1.34], "O37": [4.32, 0.64, 0.6], "O46": [8.8, 8.47, 3.14], "O55": [9.01, 9.32, 10.23], "O57": [1.69, 1.88, 1.51], "O59": [10.3, -0.11, 1.68], "O62": [0.91, 7.93, 2.54], "O64": [2.04, 9.87, 11.07], "O68": [3.42, 8.78, 2.1], "O72": [7.84, 7.18, 5.61], "O82": [7.79, 6.9, 0.58], "O84": [4.54, 5.11, 4.83], "Zn103": [8.09, 5.68, 8.88], "Zn104": [1.98, 6.85, 3.87], "As105": [9.51, 7.19, 0.62]}}, {"charge": "−1", "unpaired_electrons": 1, "carriers": "some spread over the cell", "bonds_of_the_added_As": "O at 1.75, O at 1.84, O at 1.89 Å", "atoms_with_most_spin": [{"atom": "In22", "spin": 0.04, "from_the_added_atom_angstrom": 6.1, "bonds": "O at 2.10, O at 2.12, O at 2.13, O at 2.22, O at 2.23 Å"}], "unpaired_electrons_tried_in_either_method": [1], "starts": {"HSE06": 2, "r²SCAN": 16}, "largest_force_ev_per_angstrom": 0.04, "relaxed_positions_of_atoms_that_moved_over_0.15_angstrom": {"Ga3": [10.87, 1.5, 2.47], "Ga12": [4.74, 6.94, 5.06], "In23": [10.7, 9.61, 3.16], "In24": [7.31, 9.81, 2.75], "In27": [2.79, 10.99, 1.93], "O34": [6.13, 9.04, 1.35], "O37": [4.31, 0.64, 0.6], "O46": [8.79, 8.47, 3.14], "O55": [9.0, 9.32, 10.23], "O57": [1.69, 1.89, 1.52], "O59": [10.3, -0.12, 1.68], "O62": [0.91, 7.92, 2.55], "O64": [2.05, 9.86, 11.07], "O68": [3.41, 8.78, 2.11], "O72": [7.84, 7.18, 5.61], "O82": [7.79, 6.9, 0.59], "O84": [4.53, 5.12, 4.83], "Zn103": [8.1, 5.68, 8.87], "Zn104": [1.98, 6.85, 3.88], "As105": [9.51, 7.2, 0.63]}}]}